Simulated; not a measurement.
{"formula": "Y3Sc2", "space_group": "R-3m", "property": "electric field gradients and quadrupole couplings", "method": {"name": "r²SCAN", "program": "dft", "known_error": "In our tests on 74 crystals, none a known magnet or with a U, 83 quadrupole couplings lay typically 10% from the measured ones, but small ones can be far off, and in four salts with nearly degenerate d orbitals Fe's Mössbauer splittings were mostly 1.6 to 3 times too large."}, "notes": ["The gradients are for atoms at rest. Vzz is the tensor's principal value of largest size. A coupling is the size of eQVzz/h, for the isotope's tabulated quadrupole moment Q (Stone, IAEA, INDC(NDS)-0833, 2021). A site's number counts its element's sites in the structure's order.", "The gradients are those of the magnetic state, whose order, uneven filling of the orbitals or slight distortion can give a site a gradient or an asymmetry that the structure's symmetry forbids. Where it makes a site's atoms differ, the largest is given. An NQR line leaves out the hyperfine field of that order, which would split it.", "The remaining notes are on the crystal's structure and ground state.", "A non-collinear magnetic order, of which none was calculated, may be lower.", "r²SCAN can give a metal moments that are too large, or that the real one lacks, and can choose the wrong order."], "caution": "Some of these results are doubtful; see the notes after them.", "values": {"sites": {"Y1": {"Vzz_1e21_V_per_m2": -0.01}, "Y2": {"Vzz_1e21_V_per_m2": -2.55, "asymmetry": 0.0}, "Sc": {"Vzz_1e21_V_per_m2": 0.59, "asymmetry": 0.0, "Vzz_axis": "along c", "isotope": "45Sc", "quadrupole_coupling_size_MHz": 3.15, "highest_NQR_line_MHz": 0.675}}}, "structure": {"cell": {"a": 3.502, "c": 42.703}, "sites": [["Y", "3a", 0, 0, 0], ["Y", "6c", 0, 0, 0.2021], ["Sc", "6c", 0, 0, 0.3991]], "relaxed_in": "r²SCAN", "starting_structure": "a calculated one from the Alexandria database"}, "ground_state": {"method": "r²SCAN", "program": "dft", "energy_above_hull_meV_per_atom": 88, "magnetic_order": "antiferromagnetic"}, "notes_on_the_results": {"notes": ["At Y1 and Y2, a coarser mesh of k-points may change the gradient by up to a quarter, or by 0.04 × 10²¹ V/m² where it is small.", "At Y1 the asymmetry comes out as 0.00. Only Vzz is given as a value, and it shows only that the gradient is near zero, since in a metal so small a one may be mostly the k-mesh's noise.", "The remaining notes are on the crystal's structure and ground state.", "Another structure of this formula, one from Alexandria in space group C2/c, lies 49 meV per atom below the crystal."]}, "run_times": {"this_property": ["r²SCAN single point with electric field gradients, 2 runs (10 atoms, spin-polarised): 70 s (784 k-points) and 2.4 min (1,369 k-points) on 16 vCPUs (AMD EPYC)."]}}